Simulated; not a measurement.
{"formula": "MgCdSe2", "space_group": "Cm", "property": "spin–orbit splittings at the band edges", "method": {"name": "r²SCAN with spin–orbit coupling", "program": "dft", "known_error": "In our tests on 11 semiconductors with no atom heavier than tellurium, r²SCAN's split-off energies were typically 5% under the measured ones (in Carrier and Wei, arXiv:cond-mat/0403409), while its gaps are usually too narrow, and its spin splittings have had only one test against measurement (Sakano et al., arXiv:1205.3005)."}, "notes": ["The bands, and so the gap, were made self-consistent with spin–orbit coupling, with no atom moved.", "The remaining notes are on the crystal's structure and ground state.", "The gap in r²SCAN+rVV10 is typically 20 to 30% too narrow, by our tests."], "structure": {"cell": {"a": 15.682, "b": 4.265, "c": 7.363, "beta": 117.87}, "sites": [["Mg", "2a", 0, 0, 0], ["Mg", "2a", 0.2528, 0, 0.5879], ["Cd", "2a", 0.5027, 0, 0.5003], ["Cd", "2a", 0.7496, 0, 0.081], ["Se", "2a", 0.0674, 0, 0.392], ["Se", "2a", 0.3123, 0, 0.3175], ["Se", "2a", 0.5588, 0, 0.899], ["Se", "2a", 0.814, 0, 0.8071]], "relaxed_in": "r²SCAN+rVV10", "starting_structure": "a calculated one from the Alexandria database"}, "values": {"r²SCAN_gap_without_the_coupling_eV": 2.11, "r²SCAN_gap_with_the_coupling_eV": 2.0, "valence_top_at": "Γ", "conduction_bottom_at": "Γ", "valence_split_off_energy_eV": 0.36, "valence_spin_splitting_meV": 0, "valence_spin_splitting_coefficient_α_eV_Å": 0.08, "conduction_spin_splitting_meV": 0, "conduction_spin_splitting_coefficient_α_eV_Å": "under 0.05"}, "ground_state": {"method": "r²SCAN+rVV10", "program": "dft", "energy_above_hull_meV_per_atom": 12, "magnetic_order": "none"}, "notes_on_the_results": {"notes": ["Without the coupling, the valence edge at Γ has three levels within 82 meV. With it, the second pair of levels there lies 45 meV lower than the first, and the third 385 meV lower. That fits one threefold level which the crystal field has split, with a split-off energy of 356 meV, though the levels' orbitals weren't examined.", "Without the coupling, the conduction edge isn't a threefold level that lies clear of the other bands, so it gets no split-off energy.", "Spins at the valence edge: the band's two branches lie within 1 meV of each other. Near Γ they part by 2αk, with a linear coefficient α of 0.08 eV Å along [0 1 0] and next to nothing across it. The spins keep mostly to one axis, roughly along [1 0 −3]. Their component along it makes up 100% of their squared length, with each direction of k weighted by its splitting squared. But the spin–orbit field that splits the branches keeps less to one axis than the spins do, since they follow it more fully along some axes than along others. The field's share, which is the largest α² over the sum of α² along α's three principal axes, is 92%, and counts as the overall share. Rashba's pattern makes up 53% of the spins' squared length, with the same weights.", "Spins at the conduction edge: the band's two branches lie within 1 meV of each other. Near Γ they have no splitting that is linear in k, or one with a coefficient under 0.05 eV Å. The fit gives about 0.027, which is too small to be resolved here."]}, "run_times": {"this_property": ["r²SCAN single point, 2 runs (8 atoms): 11 s (48 k-points) and 26 s (200 k-points) on 4 vCPUs (AMD EPYC).", "r²SCAN single point with band energies, 2 runs (8 atoms, 48 k-points): 12 s (bands at 5 k-points) and 23 s (bands at 91 k-points) on 4 vCPUs (AMD EPYC).", "r²SCAN+SOC single point with band energies (8 atoms, 48 k-points, with a search for the band edges over many further k-points): 31 s on 16 vCPUs (AMD EPYC).", "Together these used 13 vCPU-minutes."]}}